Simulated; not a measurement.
{"compound": "In2(mmp)2(Me)4", "formula": "C14H34In2O4", "g_per_mol": 496.1, "ligands_with_charges_guessed_from_their_bond_lengths": {"mmp": "COCC(C)(C)[O-], bound by 1 O to 2 metal atoms", "Me": "[CH3-], bound by 1 C"}, "crystal": "The start is a measured structure (at 150 K, Basharat et al., 2007, doi:10.1021/ic701372b; COD 4339028). As it's used here, it's in P2_1/c and is made of molecules, with 2 C14H34In2O4 in a primitive cell.", "method": "Plane-wave PAW DFT in VASP 6.6.1, at 520 eV, without spin–orbit coupling. rev-vdW-DF2 relaxed the crystal, with its cell and in its starting symmetry unless a mode at Γ proved clearly unstable, and the free molecule. r²SCAN-D4, r²SCAN+rVV10 and, in all but the dearest crystals, PBE0-D4 are single points on those structures. The compound is taken to stay this crystal and to evaporate whole: melting, other crystal forms, the loss of a ligand and decomposition weren't calculated, so a value doesn't show that it can be sublimed. Each molecule is in a cube that keeps it over 9 Å from its images, with a dipole correction. The crystal's k-mesh is 2×2×1 for its energies, in a primitive cell of 8.2×8.7×15.1 Å, and repeats over at least 10.5 Å for its relaxation. PBE0's exact exchange is cut off at 7 Å in both phases. No other size of molecule was tried in the vapour. Every method shares rev-vdW-DF2's harmonic vibrations. The crystal has no thermal expansion or disorder, which overstates the entropy of sublimation and the pressure. The gas is ideal, with one conformer and any mirror image. Above its melting point the real pressure is the liquid's, which is lower. The vibrations come from finite differences, of 0.007 Å in the gas and 0.007 Å in the crystal, in a cell of 324 atoms at one k-point, with Phonopy and no dipole–dipole correction. Imaginary modes count as real, and none as under 8 cm⁻¹. By our own approximation, each group that can turn has a weak further spring, so that its entropy tends to a free rotor's and doesn't grow without limit.", "known_errors": ["In a check against measurements, rev-vdW-DF2 met our marks for enthalpies and temperatures, but missed our mark for changes between like compounds. They're mostly halides, carbonyls, cyclopentadienyls and β-diketonates, with no amide or alkoxide. Some vibrations, single points and gases' shapes were redone after its first scores.", "On 69 measured crystals the enthalpy's mean error was 13% in rev-vdW-DF2, 13% in r²SCAN-D4, 19% in r²SCAN+rVV10 and 11% in PBE0-D4, with biases of +8%, +3%, +17% and +3%. Part of that is the measurements', as two of one compound differ by 13% on average, in the 39 that have several. In rev-vdW-DF2 the change between 92 like pairs was off by 14 kJ/mol (81% of its mean size), with the right sign in 40 of the 53 changes of 10 kJ/mol or more.", "On 29, the kelvins at which a measured pressure is reached were off by 8%, 12%, 8% and 12%, in that order of methods, and the pressures by a mean 1.0, 1.6, 1.0 and 1.7 powers of ten. For the 16 metal-organics, hypothetical packings included, log10 of the calculated pressure over the measured one averaged +1.2, +1.9, +0.1 and +2.4, and 9 M(acac)3's entropies of sublimation were 12 to 20% too high, which r²SCAN+rVV10's high enthalpies offset.", "Hypothetical packings were off by 24% in 25 enthalpies and 15% in 6 temperatures, in rev-vdW-DF2. The worst temperature, ZrBr4's, was off by -44%.", "A second DFT program, our DFT code, repeated 44 early crystals' static energies on the same structures. It differed by a mean 1.5% in r²SCAN+rVV10, but was always lower in rev-vdW-DF2: by 4 to 7% for compounds with carbon, and by up to 18% for halides.", "In small crystals, 680 eV (six tested) or finer grids (five) moved the static energies by 0.6% at most. Another 3 Å on the least vacuum and the mesh's least repeat (eleven) moved them by up to 0.3%, or 2% in SbI3. A larger cell for the vibrations moved six crystals' entropies by up to 1.6%, and their lowest optical modes by up to 7%, but in 39 whose first cell had forces of over 0.04 eV/Å it moved the entropy by up to 6%, and in 17 of those a low mode by 10 to 58%. ", "For a random 30 early molecules of over 35 atoms, a longer search of the gas's shapes, from another seed, gained at most 0.6 kJ/mol (0.3% of the static energy). "], "spin": {"net_unpaired_electrons": "0", "about": "No other spin of the crystal's own molecule was calculated. The monomer's spin was chosen separately."}, "sublimation": [{"change": "In2(mmp)2(Me)4, crystal → In2(mmp)2(Me)4, gas", "static_energy_kJ_per_mol": {"rev-vdW-DF2": 120.5, "r²SCAN-D4": 110.2, "r²SCAN+rVV10": 127.2, "PBE0-D4": 106.1, "range": "21.1 kJ/mol, 18% of their mean size"}, "enthalpy_at_298_K_kJ_per_mol": {"rev-vdW-DF2": 116.4, "r²SCAN-D4": 106.1, "r²SCAN+rVV10": 123.0, "PBE0-D4": 102.0, "range": "21.0 kJ/mol, 19% of their mean size"}, "entropy_at_298_K_and_1_bar_J_per_mol_K": 242, "zero_point_change_kJ_per_mol": -3.0}, {"change": "1/2 In2(mmp)2(Me)4, crystal → InC7H17O2 (the monomer), gas", "static_energy_kJ_per_mol": {"rev-vdW-DF2": 142.9, "r²SCAN-D4": 145.2, "r²SCAN+rVV10": 156.3, "PBE0-D4": 141.9, "range": "14.4 kJ/mol, 10% of their mean size"}, "enthalpy_at_298_K_kJ_per_mol": {"rev-vdW-DF2": 137.5, "r²SCAN-D4": 139.8, "r²SCAN+rVV10": 150.8, "PBE0-D4": 136.4, "range": "14.4 kJ/mol, 10% of their mean size"}, "entropy_at_298_K_and_1_bar_J_per_mol_K": 221, "zero_point_change_kJ_per_mol": -3.9}], "vapour_pressure_over_the_crystal": {"°C": [25, 75, 125, 175], "log10_Pa": {"r²SCAN-D4": [-1.0, 1.7, 3.7, 5.2], "r²SCAN+rVV10": [-3.9, -0.8, 1.4, 3.2], "PBE0-D4": [4.2, 5.7]}, "K_at_which_it_is_133_Pa_(1_Torr)": {"rev-vdW-DF2": 393, "r²SCAN-D4": 358, "r²SCAN+rVV10": 416, "PBE0-D4": 344, "range": "72 K, 19% of their mean size"}, "share_of_the_molecules_there": {"In2(mmp)2(Me)4": {"rev-vdW-DF2": 1.0, "r²SCAN-D4": 1.0, "r²SCAN+rVV10": 1.0, "PBE0-D4": 1.0}, "InC7H17O2 (the monomer)": {"rev-vdW-DF2": 0.00012, "r²SCAN-D4": 9.5e-07, "r²SCAN+rVV10": 2.6e-05, "PBE0-D4": 4.6e-07}}}, "parts_of_the_first_static_energy_kJ_per_mol": {"parting_the_rigid_molecules_in_rev-vdW-DF2": 124.2, "their_relaxing_in_the_gas_in_rev-vdW-DF2": -3.7, "the_D4_term_of_r²SCAN-D4": 73.1, "the_D4_term_of_PBE0-D4": 118.5}, "in_rev-vdW-DF2": {"mean_bonds_Å": {"measured": {"In–O": 2.176, "In–C": 2.15}, "relaxed_crystal": {"In–O": 2.215, "In–C": 2.171}, "gas": {"In–O": 2.216, "In–C": 2.17}}, "crystal": {"density_g_per_cm3": 1.658, "short_contacts_between_molecules_Å": {"H···H": 2.2, "C···H": 2.85, "O···H": 2.78, "In···C": 4.18}, "lowest_optical_modes_at_Γ_cm-1": "28 32 33 34 36 38 46 53 53 54 59 63", "space_group": "P2_1/c", "hall_symbol": "-P 2ybc", "cell_Å_and_degrees": [8.189, 15.066, 9.399, 90.0, 121.034, 90.0], "fractional_sites": "In 0.1591 0.9403 0.9626; O 0.0092 0.7827 0.8578; O 0.8955 0.9257 0.9656; C 0.1302 0.7078 0.8898; C 0.6473 0.8760 0.6901; C 0.6280 0.8464 0.9449; C 0.8745 0.7698 0.9104; C 0.7618 0.8563 0.8773; C 0.1074 0.9659 0.7159; C 0.3915 0.8886 0.1958; H 0.2337 0.7267 0.8539; H 0.0475 0.6498 0.8154; H 0.2069 0.6899 0.0229; H 0.5643 0.9375 0.6662; H 0.5477 0.8213 0.6217; H 0.7426 0.8839 0.6409; H 0.5298 0.7899 0.8865; H 0.5414 0.9070 0.9189; H 0.7104 0.8355 0.0801; H 0.7787 0.7136 0.8413; H 0.9511 0.7540 0.0448; H 0.1296 0.9053 0.6631; H 0.9592 0.9879 0.6346; H 0.2027 0.0181 0.7180; H 0.3609 0.9014 0.2950; H 0.5271 0.9210 0.2291; H 0.4073 0.8167 0.1861"}, "gas": {"In2(mmp)2(Me)4": {"search": "The learned potential OrbMol-v2 relaxed 48 shaken starts, with any groups turned, and no other isomer tried. DFT relaxed the shape that it has in the crystal's start, and the potential's lowest. They ended within 0.3 kJ/mol.", "ligand_atoms_at_bonding_distance": "In has 2 C and 2 O (×2)", "dipole_D": 0.97, "symmetry_within_0.3_Å": {"symmetry_number": 2, "is_chiral": true}, "lowest_modes_cm-1": "23 35 39 42 43 58 73 83 87 90 95 99", "structure_Å": "In 1.550 -0.364 0.761; In -1.534 0.305 -0.818; O 1.067 -2.229 2.585; O -1.057 2.192 -2.621; O -0.553 -0.968 0.748; O 0.580 0.871 -0.841; C 2.064 -3.201 2.891; C -1.792 2.211 -3.842; C -2.453 -2.341 1.331; C -1.423 -0.770 3.012; C 0.730 3.288 -0.591; C 2.559 1.955 -1.702; C -0.185 -2.817 2.215; C 0.360 2.180 -2.826; C -1.151 -1.695 1.817; C 1.050 2.063 -1.462; C 2.603 -1.839 -0.432; C 1.947 1.067 2.344; C -2.713 1.717 0.333; C -1.785 -1.132 -2.424; H 2.248 -3.867 2.028; H 1.759 -3.810 3.761; H 2.985 -2.655 3.133; H -2.858 2.191 -3.579; H -1.573 3.132 -4.413; H -1.550 1.331 -4.466; H -3.177 -1.560 1.049; H -2.915 -2.956 2.120; H -2.263 -2.974 0.451; H -1.892 -1.320 3.845; H -2.101 0.040 2.705; H -0.487 -0.323 3.375; H 1.216 3.179 0.390; H 1.095 4.217 -1.059; H -0.354 3.379 -0.437; H 2.947 2.840 -2.232; H 3.088 1.883 -0.739; H 2.791 1.057 -2.295; H -0.034 -3.496 1.352; H -0.584 -3.401 3.067; H 0.664 3.110 -3.348; H 0.636 1.309 -3.454; H 3.422 -2.318 0.121; H 1.878 -2.607 -0.740; H 3.014 -1.365 -1.334; H 1.042 1.669 2.507; H 2.778 1.737 2.082; H 2.197 0.538 3.274; H -3.045 2.543 -0.312; H -2.086 2.123 1.140; H -3.597 1.238 0.778; H -0.822 -1.228 -2.947; H -2.057 -2.112 -2.009; H -2.557 -0.825 -3.143"}, "InC7H17O2 (the monomer)": {"search": "The learned potential OrbMol-v2 relaxed 40 shaken starts, with its groups turned and its ligands swung about the metal. DFT relaxed the shape that it has in the crystal's start, and the potential's lowest. They ended within 0.3 kJ/mol.", "net_unpaired_electrons": 0, "ligand_atoms_at_bonding_distance": "In has 2 C and 2 O", "dipole_D": 3.45, "symmetry_within_0.3_Å": {"symmetry_number": 1, "is_chiral": true}, "lowest_modes_cm-1": "24 54 61 74 94 101 109 124 142 163 206 211", "structure_Å": "In 0.357 0.927 0.018; O 0.733 -1.374 -0.592; O -1.254 -0.096 0.849; C 2.044 -1.948 -0.626; C -0.045 1.790 -1.931; C 1.849 1.219 1.564; C -2.199 -1.250 -1.083; C -2.442 -2.124 1.265; C -0.211 -2.158 0.180; C -1.526 -1.366 0.297; H 2.675 -1.283 -1.230; H 2.009 -2.946 -1.093; H 2.461 -2.034 0.393; H 0.238 1.061 -2.704; H -1.121 1.995 -2.016; H 0.517 2.719 -2.091; H 1.660 0.500 2.372; H 1.789 2.237 1.972; H 2.861 1.066 1.164; H -3.106 -0.637 -0.984; H -2.482 -2.237 -1.485; H -1.532 -0.763 -1.811; H -2.667 -3.145 0.912; H -3.388 -1.572 1.364; H -1.975 -2.181 2.259; H -0.349 -3.129 -0.330; H 0.210 -2.325 1.189"}}}, "run_times": ["r²SCAN single point on a molecule, to choose its spin, in VASP, 2 runs (27 to 54 atoms): 69 to 100 s each on 16 vCPUs (AMD EPYC).", "rev-vdW-DF2 relaxation of a crystal and its cell in VASP (108 atoms): 690 s on 16 vCPUs (AMD EPYC).", "rev-vdW-DF2 force constants of a crystal by finite differences in VASP, 12 runs (324 atoms): 2,061 to 4,308 s each on 32 vCPUs (AMD EPYC, Intel Xeon).", "phonons and free energies from the force constants, in Phonopy (108 atoms): 4 s on 4 vCPUs (AMD EPYC).", "single points on a crystal, up to r²SCAN+rVV10, in VASP (108 atoms): 455 s on 16 vCPUs (AMD EPYC).", "single points on a crystal, up to PBE0, in VASP (108 atoms): 1,415 s on 16 vCPUs (AMD EPYC).", "rev-vdW-DF2 single point on a molecule in its crystal's shape, in VASP (54 atoms): 132 s on 16 vCPUs (AMD EPYC).", "a search of a molecule's shapes, with the learned potential OrbMol-v2, 3 runs (27 to 54 atoms): 46 to 338 s each on 8 vCPUs (AMD EPYC, Intel Xeon).", "rev-vdW-DF2 relaxation of a molecule in VASP, 4 runs (27 to 54 atoms): 229 to 804 s each on 16 vCPUs (AMD EPYC).", "rev-vdW-DF2 force constants of a molecule by finite differences in VASP, 8 runs (27 to 54 atoms): 1,506 to 2,546 s each on 16 vCPUs (AMD EPYC, Intel Xeon).", "single points on a molecule, up to r²SCAN+rVV10, in VASP, 2 runs (27 to 54 atoms): 295 to 520 s each on 16 vCPUs (AMD EPYC).", "single points on a molecule, up to PBE0, in VASP, 2 runs (27 to 54 atoms): 177 to 465 s each on 16 vCPUs (AMD EPYC)."]}